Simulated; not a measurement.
{"formula": "AgZn6Al2", "space_group": "C2/m", "property": "orbital make-up of the electronic states", "method": {"name": "r²SCAN, with Löwdin's projections of the states", "program": "our DFT code", "known_error": "In our tests on 61 crystals, our DFT code and VASP agreed within 0.05 eV on a centre and 1 point on a share nine times in ten, but another choice of orbitals often changes a share by 10 to 60% of itself, and typically moves a centre by 0.1 eV, or by 0.3 for an early metal's d and 0.7 for a metal's p."}, "notes": ["Our DFT code projects the states on free atoms' orbitals, made orthogonal by Löwdin's method, and our own script averages over energy, so counts and shares are approximate.", "A shell's centre is the mean energy of the middle 80% of its filled states, over all its element's atoms, and its marks are the means around their 10% and 90% points. Its count includes its share of the bonds, so a formally empty shell has one too.", "In our tests against measurement (in arXiv:1505.05245 and arXiv:2007.11150), r²SCAN put the d states of Zn and Cd 1.6 to 3.2 eV too high.", "Energies are from the Fermi level, and states are counted down to −12 eV, or −17 for Zn 3d and Al 3p. A shell may have gaps between its marks, so its centre is a mean and needn't be a level. Weight in a distant band can pull a mark far out, and the centre too.", "Densities of states are of both spins, and are converged to about 5%, except beside narrow peaks and in dips. Those at the Fermi level are averaged over about 0.1 eV, so beside a steep edge they take in its tail."], "caution": "Some of these results are doubtful; see the notes after them.", "structure": {"cell": {"a": 6.956, "b": 11.529, "c": 4.135, "beta": 119.18}, "sites": [["Ag", "2a", 0, 0, 0], ["Zn", "4i", 0.3424, 0, 0.6731], ["Zn", "8j", 0.1587, 0.3462, 0.8335], ["Al", "4h", 0, 0.1485, 0.5]], "relaxed_in": "r²SCAN", "starting_structure": "a calculated one from the Alexandria database"}, "values": {"filled_shells": {"Ag 4d": {"electrons_per_atom": 9.8, "centre_eV": -6.03, "lower_mark_eV": -7.4, "upper_mark_eV": -4.8}, "Zn 3d": {"electrons_per_atom": 10.0, "centre_eV": -7.87, "lower_mark_eV": -8.5, "upper_mark_eV": -7.3}, "Al 3p": {"electrons_per_atom": 3.1, "centre_eV": -3.51, "lower_mark_eV": -7.9, "upper_mark_eV": -0.7}}, "states_at_the_fermi_level_per_eV_per_atom": 0.21, "mean_states_per_eV_per_atom_in_ranges_from_the_fermi_level": {"−1.5 to 0 eV": 0.28, "−0.3 to 0 eV": 0.23, "0 to 0.3 eV": 0.2, "0 to 1.5 eV": 0.24}, "shares_at_the_fermi_level_percent": {"Al 3p": 35, "Ag 4d": 2, "Zn 3d": 2, "the rest": 60}, "states_at_the_fermi_level_per_eV_per_atom_of_its_element": {"Ag 4d": 0.041, "Zn 3d": 0.006, "Al 3p": 0.33}}, "ground_state": {"method": "r²SCAN", "program": "our DFT code", "energy_above_hull_meV_per_atom": 45, "magnetic_order": "none"}, "notes_on_the_results": {"notes": ["Within 1.5 eV of the Fermi level the density of states, per eV and atom and averaged over about 0.1 eV, is highest (0.32) at −1.00 eV. Within 1.5 eV of the Fermi level it is lowest (0.20) at +0.10 eV.", "The rest of the states lies in shells that aren't named, such as most elements' outer s, or in no orbital, as between the atoms. At the Fermi level it is so large that the named shells are a poor description. Most metals' empty p shells aren't projected on, so their neighbours' counts and shares take in part of that weight."]}, "run_times": {"this_property": ["Our DFT code, r²SCAN single point with density of states (9 atoms, 9×9×9 k-mesh, 17×17×17 k-mesh for the density of states): 52 s on 16 vCPUs (AMD EPYC)."]}}